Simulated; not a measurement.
{"formula": "Cs4Rb2Zn2O5", "space_group": "C2/m", "property": "orbital make-up of the electronic states", "method": {"name": "r²SCAN, with Löwdin's projections of the states", "program": "our DFT code", "known_error": "In our tests on 61 crystals, our DFT code and VASP agreed within 0.05 eV on a centre and 1 point on a share nine times in ten, but another choice of orbitals often changes a share by 10 to 60% of itself, and typically moves a centre by 0.1 eV, or by 0.3 for an early metal's d and 0.7 for a metal's p."}, "notes": ["Our DFT code projects the states on free atoms' orbitals, made orthogonal by Löwdin's method, and our own script averages over energy, so counts and shares are approximate.", "A shell's centre is the mean energy of the middle 80% of its filled states, over all its element's atoms, and its marks are the means around their 10% and 90% points. Its count includes its share of the bonds, so a formally empty shell has one too.", "What a shell has below the lowest energy that is counted, as in the 2s bands of N, O and F, is left out, so its count can be short.", "In our tests against measurement (in arXiv:1505.05245 and arXiv:2007.11150), r²SCAN put the d states of Zn and Cd 1.6 to 3.2 eV too high.", "The shares of the highest filled and the lowest empty state are means over any states that are degenerate with them. Those within 0.3 eV can differ, since a flatter band nearby can outweigh that state.", "The empty d shell of Cs isn't projected on, so the other atoms' shares take in part of that weight.", "These states are calculated without spin–orbit coupling, which would split Cs 5p and Rb 4p.", "The remaining notes are on the crystal's structure and ground state.", "The gap of an oxide of Zn, Cd, In or tetravalent Sn in r²SCAN is often half the real one."], "caution": "Some of these results are doubtful; see the notes after them.", "values": {"filled_shells": {"Cs 5p": {"electrons_per_atom": 5.9, "centre_eV": -8.52, "lower_mark_eV": -9.2, "upper_mark_eV": -7.8}, "Rb 4p": {"electrons_per_atom": 6.0, "centre_eV": -10.76, "lower_mark_eV": -11.0, "upper_mark_eV": -10.2}, "Zn 3d": {"electrons_per_atom": 9.9, "centre_eV": -5.1, "lower_mark_eV": -5.5, "upper_mark_eV": -3.5}, "O 2p": {"electrons_per_atom": 5.4, "centre_eV": -1.18, "lower_mark_eV": -3.8, "upper_mark_eV": -0.2}}, "shares_within_0.3_eV_of_the_valence_band_top_percent": {"O 2p": 82, "Zn 3d": 12, "the rest": 6}, "shares_within_0.3_eV_of_the_conduction_band_bottom_percent": {"O 2p": 8, "Zn 3d": 2, "the rest": 90}, "shares_of_the_highest_filled_state_percent": {"O 2p": 84, "Zn 3d": 12, "the rest": 4}, "shares_of_the_lowest_empty_state_percent": {"O 2p": 6, "Zn 3d": 2, "the rest": 93}}, "structure": {"cell": {"a": 7.207, "b": 12.314, "c": 7.107, "beta": 92.86}, "sites": [["Cs", "4g", 0, 0.2367, 0], ["Cs", "4i", 0.3389, 0, 0.6867], ["Rb", "4h", 0, 0.2228, 0.5], ["Zn", "4i", 0.1954, 0, 0.1952], ["O", "2a", 0, 0, 0], ["O", "8j", 0.2089, 0.3675, 0.7124]], "relaxed_in": "r²SCAN", "starting_structure": "a calculated one from the Open Quantum Materials Database"}, "ground_state": {"method": "r²SCAN", "program": "our DFT code", "energy_above_hull_meV_per_atom": 6, "magnetic_order": "none"}, "notes_on_the_results": {"notes": ["Energies are from the valence-band top, and states are counted down to −12 eV, or −17 for Cs 5p, Rb 4p and Zn 3d. A shell may have gaps between its marks, so its centre is a mean and needn't be a level. Weight in a distant band can pull a mark far out, and the centre too.", "The highest energy at which Cs 5p holds most of the states is −7.26 eV, and the next band begins 1.40 eV above that. The highest energy at which Rb 4p holds most of the states is −10.26 eV, and the next band begins 0.90 eV above that.", "The rest of the states lies in shells that aren't named, such as most elements' outer s, or in no orbital, as between the atoms. At the conduction-band bottom it is so large that the named shells are a poor description. Most metals' empty p shells aren't projected on, so their neighbours' counts and shares take in part of that weight.", "The remaining notes are on the crystal's structure and ground state.", "The crystal's relaxation began in space group Cm with 13 atoms in the primitive cell, and ended within 0.03 Å of the higher symmetry of space group C2/m."]}, "run_times": {"this_property": ["Our DFT code, r²SCAN single point with density of states (13 atoms, 4×4×4 k-mesh, 648-point k-mesh for the density of states): 92 s on 16 vCPUs (Intel Xeon)."]}}